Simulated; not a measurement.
{"formula": "AcCuIO6", "space_group": "C2", "property": "magnetic ordering temperature, exchange couplings and magnons", "method": {"name": "r²SCAN fit to collinear orders' energies, with a classical Monte Carlo", "program": "The DFT code and UppASD 6.0.2", "known_error": "Our tests had too few crystals with such spins to give its error."}, "notes": ["These values belong to the calculated collinear order, which may well not be the real one, and another order would have others.", "The couplings are from the energies of collinear orders, with the relaxed crystal held. 20 runs were made, in cells of up to 36 atoms. The k-meshes have 40 to 90 points.", "This fit gave KCuF₃ five times its measured temperature, so with spins on Cu its temperatures may be far too high.", "The model leaves out anisotropy, which can hold a collinear order against a small gain.", "The Curie–Weiss temperature is much rougher than an ordering temperature, and can have the wrong sign where couplings compete.", "A coupling's neighbours are the number of such pairs that an atom of its first site has, on average.", "With the same couplings, quantum spins S would have mean-field and Curie–Weiss temperatures (S + 1)/S times as large as these classical ones.", "The values leave out spin–orbit coupling.", "The remaining notes are on the crystal's structure and ground state.", "r²SCAN can choose the wrong magnetic order, or give one to a crystal that really has none."], "caution": "Some of these results are doubtful; see the notes after them.", "structure": {"cell": {"a": 5.191, "b": 9.274, "c": 5.312, "beta": 91.21}, "sites": [["Cu", "2a", 0, 0, 0], ["Ac", "2b", 0, 0.6649, 0.5], ["I", "2a", 0, 0.3379, 0], ["O", "4c", 0.1374, 0.1924, 0.8006], ["O", "4c", 0.1788, 0.4808, 0.8109], ["O", "4c", 0.2163, 0.8546, 0.7771]], "relaxed_in": "r²SCAN", "starting_structure": "a calculated one from the Alexandria database"}, "values": {"curie_temperature_K": null, "mean_field_temperature_K": null, "curie_weiss_temperature_K": 3.0, "model_keeps_the_order": false, "magnon_bandwidth_meV": null, "mean_spins_with_what_they_induce_μB": {"Cu": 1.0}, "chief_couplings": [{"pair": "Cu–Cu", "distance_Å": 5.19, "neighbours": 2, "J_meV": -0.21}, {"pair": "Cu–Cu", "distance_Å": 5.31, "neighbours": 4, "J_meV": 0.34}, {"pair": "Cu–Cu", "distance_Å": 5.31, "neighbours": 2, "J_meV": -0.1}, {"pair": "Cu–Cu", "distance_Å": 7.35, "neighbours": 2, "J_meV": 0.01}, {"pair": "Cu–Cu", "distance_Å": 7.48, "neighbours": 4, "J_meV": 0.01}]}, "ground_state": {"method": "r²SCAN", "program": "dft", "energy_above_hull_meV_per_atom": 0, "magnetic_order": "ferromagnetic", "kind_of_order_is_decided_in_this_method": false}, "notes_on_the_results": {"notes": ["They are fitted to E = −Σ J e·e over pairs of unit vectors, so a positive J favours parallel spins. There are 7 couplings, out to 7.6 Å, which take in those of longer bonds. Of the couplings, 2 are too small to tell from none, and taken as none. The fit misses the energies by 0.01 meV per spin, where those energies span 1.5 meV per spin. One of the orders lies 0.15 meV per spin below the calculated order.", "All of one atom's couplings add up to: Cu +0.77 meV.", "Cooled in UppASD, the model ends in a spiral with a period of about 10 Å, 0.18 meV per spin below this order. That gain is 32.1% of the cooled state's energy. In that state the Cu–Cu pairs at 5.19 Å that are parallel in this order have a mean cosine of 0.00, and the Cu–Cu pairs at 5.31 Å that are parallel in this order have a mean cosine of +0.15.", "In a classical Monte Carlo (UppASD) the cooled state orders at 2.2 K, against 4.3 K in mean field. Since that state isn't the collinear order that was calculated, neither of its temperatures is given as a value.", "The remaining notes are on the crystal's structure and ground state.", "The crystal's relaxation began in space group P312 with 9 atoms in the primitive cell, and didn't keep that symmetry.", "The magnetic order is undecided, since the lowest states are too close to rank with confidence.", "Without a U, the gap in r²SCAN of a compound with moments on an open d shell can be several times too narrow."]}, "run_times": {"this_property": ["r²SCAN single point, 20 runs (spin-polarised): from 14 s (18 atoms, 75 k-points) to 3.7 min (36 atoms, 48 k-points) on 16 vCPUs, summing to 24 min.", "UppASD, classical Heisenberg Monte Carlo temperature scan with the model's ground state (1 spin and 7 couplings per cell, supercells of some thousands of spins): 19 s on 16 vCPUs (AMD EPYC).", "Together these used 6.4 vCPU-hours."]}}